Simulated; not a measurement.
{"compound": "Rh4F20", "formula": "F20Rh4", "g_per_mol": 791.6, "ligands_with_charges_guessed_from_their_bond_lengths": {"F": "[F-], bound 16 by 1 F, 4 by 1 F to 2 metal atoms"}, "crystal": "The start is a measured structure (Morrell et al., 1973, Inorganic Chemistry 12 2640; COD 4343680). As it's used here, it's in P2_1/c and is made of molecules, with 2 F20Rh4 in a primitive cell.", "method": "Plane-wave PAW DFT in VASP 6.6.1, at 520 eV, without spin–orbit coupling. rev-vdW-DF2 relaxed the crystal, with its cell and in its starting symmetry unless a mode at Γ proved clearly unstable, and the free molecule. r²SCAN-D4, r²SCAN+rVV10 and, in all but the dearest crystals, PBE0-D4 are single points on those structures. The compound is taken to stay this crystal and to evaporate whole: melting, other crystal forms, the loss of a ligand and decomposition weren't calculated, so a value doesn't show that it can be sublimed. Each molecule is in a cube that keeps it over 9 Å from its images, with a dipole correction. The crystal's k-mesh is 3×2×2 for its energies, in a primitive cell of 5.5×9.8×12.3 Å. PBE0's exact exchange is cut off at 7 Å in both phases. No other size of molecule was tried in the vapour. Every method shares rev-vdW-DF2's harmonic vibrations. The crystal has no thermal expansion or disorder, which overstates the entropy of sublimation and the pressure. The gas is ideal, with one conformer and any mirror image. Above its melting point the real pressure is the liquid's, which is lower. The vibrations come from finite differences, of 0.015 Å in the gas and 0.015 Å in the crystal, in a cell of 96 atoms at one k-point, with Phonopy and no dipole–dipole correction. Imaginary modes count as real, and none as under 8 cm⁻¹.", "known_errors": ["In a check against measurements, rev-vdW-DF2 met our marks for enthalpies and temperatures, but missed our mark for changes between like compounds. They're mostly halides, carbonyls, cyclopentadienyls and β-diketonates, with no amide or alkoxide. Some vibrations, single points and gases' shapes were redone after its first scores.", "On 69 measured crystals the enthalpy's mean error was 13% in rev-vdW-DF2, 13% in r²SCAN-D4, 19% in r²SCAN+rVV10 and 11% in PBE0-D4, with biases of +8%, +3%, +17% and +3%. Part of that is the measurements', as two of one compound differ by 13% on average, in the 39 that have several. In rev-vdW-DF2 the change between 92 like pairs was off by 14 kJ/mol (81% of its mean size), with the right sign in 40 of the 53 changes of 10 kJ/mol or more.", "On 29, the kelvins at which a measured pressure is reached were off by 8%, 12%, 8% and 12%, in that order of methods, and the pressures by a mean 1.0, 1.6, 1.0 and 1.7 powers of ten. For the 16 metal-organics, hypothetical packings included, log10 of the calculated pressure over the measured one averaged +1.2, +1.9, +0.1 and +2.4, and 9 M(acac)3's entropies of sublimation were 12 to 20% too high, which r²SCAN+rVV10's high enthalpies offset.", "Hypothetical packings were off by 24% in 25 enthalpies and 15% in 6 temperatures, in rev-vdW-DF2. The worst temperature, ZrBr4's, was off by -44%.", "A second DFT program, our DFT code, repeated 44 early crystals' static energies on the same structures. It differed by a mean 1.5% in r²SCAN+rVV10, but was always lower in rev-vdW-DF2: by 4 to 7% for compounds with carbon, and by up to 18% for halides.", "In small crystals, 680 eV (six tested) or finer grids (five) moved the static energies by 0.6% at most. Another 3 Å on the least vacuum and the mesh's least repeat (eleven) moved them by up to 0.3%, or 2% in SbI3. A larger cell for the vibrations moved six crystals' entropies by up to 1.6%, and their lowest optical modes by up to 7%, but in 39 whose first cell had forces of over 0.04 eV/Å it moved the entropy by up to 6%, and in 17 of those a low mode by 10 to 58%. ", "For a random 30 early molecules of over 35 atoms, a longer search of the gas's shapes, from another seed, gained at most 0.6 kJ/mol (0.3% of the static energy). "], "spin": {"net_unpaired_electrons": "8", "about": "The lowest that a first search found in r²SCAN, for the molecule in its starting shape. It's held in both phases, with the crystal's molecules parallel. The others may differ in a metal's own spin, and so needn't be a ladder of couplings. A second search started with some metals' moments reversed or lowered, and the others are the lowest from both. The monomer's spin was chosen separately.", "others_in_kJ_per_mol_above_it": {"4 (partly opposed)": 1, "0 (opposed spins)": 1, "2 (partly opposed)": 26, "0": 287, "12": 315}}, "sublimation": [{"change": "Rh4F20, crystal → Rh4F20, gas", "static_energy_kJ_per_mol": {"rev-vdW-DF2": 115.0, "r²SCAN-D4": 130.0, "r²SCAN+rVV10": 156.1, "PBE0-D4": 105.7, "range": "50.4 kJ/mol, 40% of their mean size"}, "enthalpy_at_298_K_kJ_per_mol": {"rev-vdW-DF2": 110.4, "r²SCAN-D4": 125.5, "r²SCAN+rVV10": 151.5, "PBE0-D4": 101.2, "range": "50.3 kJ/mol, 41% of their mean size"}, "entropy_at_298_K_and_1_bar_J_per_mol_K": 251, "zero_point_change_kJ_per_mol": -2.9}, {"change": "1/4 Rh4F20, crystal → RhF5 (the monomer), gas", "static_energy_kJ_per_mol": {"rev-vdW-DF2": 151.1, "r²SCAN-D4": 169.3, "r²SCAN+rVV10": 180.5, "PBE0-D4": 159.5, "range": "29.4 kJ/mol, 18% of their mean size"}, "enthalpy_at_298_K_kJ_per_mol": {"rev-vdW-DF2": 144.9, "r²SCAN-D4": 163.1, "r²SCAN+rVV10": 174.3, "PBE0-D4": 153.4, "range": "29.4 kJ/mol, 18% of their mean size"}, "entropy_at_298_K_and_1_bar_J_per_mol_K": 212, "zero_point_change_kJ_per_mol": -6.9}], "vapour_pressure_over_the_crystal": {"°C": [25, 50, 100, 150], "log10_Pa": {"rev-vdW-DF2": [-1.3, 0.2, 2.6, 4.4], "r²SCAN-D4": [-3.9, -2.2, 0.5, 2.6], "r²SCAN+rVV10": [-8.5, -6.4, -3.1, -0.7], "PBE0-D4": [0.4, 1.7, 3.9, 5.6], "range": [8.9, 8.1, 7.0, 6.3]}, "K_at_which_it_is_133_Pa_(1_Torr)": {"rev-vdW-DF2": 362, "r²SCAN-D4": 412, "r²SCAN+rVV10": 499, "PBE0-D4": 331, "range": "168 K, 42% of their mean size"}, "share_of_the_molecules_there": {"Rh4F20": {"rev-vdW-DF2": 1.0, "r²SCAN-D4": 1.0, "r²SCAN+rVV10": 1.0, "PBE0-D4": 1.0}, "RhF5 (the monomer)": {"rev-vdW-DF2": 9.6e-08, "r²SCAN-D4": 1.6e-07, "r²SCAN+rVV10": 4e-05, "PBE0-D4": 5.5e-11}}}, "parts_of_the_first_static_energy_kJ_per_mol": {"parting_the_rigid_molecules_in_rev-vdW-DF2": 116.4, "their_relaxing_in_the_gas_in_rev-vdW-DF2": -1.4, "the_D4_term_of_r²SCAN-D4": 71.7, "the_D4_term_of_PBE0-D4": 133.3}, "in_rev-vdW-DF2": {"mean_bonds_Å": {"measured": {"Rh–F": 1.871}, "relaxed_crystal": {"Rh–F": 1.903}, "gas": {"Rh–F": 1.901}}, "crystal": {"density_g_per_cm3": 4.031, "short_contacts_between_molecules_Å": {"F···F": 2.83, "Rh···F": 3.52}, "lowest_optical_modes_at_Γ_cm-1": "31 38 38 43 45 48 49 49 56 60 66 67", "space_group": "P2_1/c", "hall_symbol": "-P 2ybc", "cell_Å_and_degrees": [5.499, 9.839, 12.265, 90.0, 100.603, 90.0], "fractional_sites": "Rh 0.5021 0.7534 0.9955; Rh 0.8023 0.5029 0.2017; F 0.7709 0.6694 0.9539; F 0.6859 0.9060 0.0448; F 0.2292 0.8203 0.0448; F 0.4060 0.8308 0.8568; F 0.9817 0.3498 0.2540; F 0.0654 0.5754 0.1477; F 0.8952 0.5887 0.3372; F 0.5187 0.4336 0.2404; F 0.6061 0.6703 0.1474; F 0.3034 0.5849 0.9483"}, "gas": {"Rh4F20": {"search": "The learned potential OrbMol-v2 relaxed 8 shaken starts, with any groups turned, and no other isomer tried. DFT relaxed the shape that it has in the crystal's start, and the potential's lowest. They ended within 0.3 kJ/mol.", "ligand_atoms_at_bonding_distance": "Rh has 6 F (×4)", "dipole_D": 0.0, "symmetry_within_0.3_Å": {"symmetry_number": 1}, "lowest_modes_cm-1": "19 41 48 56 60 70 71 74 104 109 115 118", "structure_Å": "Rh -1.362 0.445 2.063; Rh -1.465 1.833 -1.372; Rh 1.465 -1.833 1.372; Rh 1.362 -0.445 -2.063; F -2.141 -0.716 0.868; F -2.999 1.019 2.706; F -0.457 1.684 3.073; F -1.274 -0.842 3.387; F -1.441 1.863 -3.220; F -2.987 0.804 -1.347; F -2.431 3.407 -1.338; F 0.152 2.701 -1.262; F 1.441 -1.863 3.220; F 2.987 -0.804 1.347; F 2.431 -3.407 1.338; F -0.152 -2.701 1.262; F 2.141 0.716 -0.868; F 2.999 -1.019 -2.706; F 0.457 -1.684 -3.073; F 1.274 0.842 -3.387; F -1.509 1.872 0.642; F 0.435 -0.095 1.332; F -0.435 0.095 -1.332; F 1.509 -1.872 -0.642"}, "RhF5 (the monomer)": {"search": "The learned potential OrbMol-v2 relaxed 32 shaken starts, with its groups turned and its ligands swung about the metal. DFT relaxed the shape that it has in the crystal's start, and the potential's lowest. They ended within 0.3 kJ/mol. It had an imaginary mode, so it was pushed along that and it was relaxed again, which gained under 0.3 kJ/mol, if anything.", "net_unpaired_electrons": 2, "ligand_atoms_at_bonding_distance": "Rh has 5 F", "dipole_D_in_r²SCAN": 1.22, "symmetry_within_0.3_Å": {"symmetry_number": 4}, "lowest_modes_cm-1": "124i 47 152 152 239 239 248 486 620 674 674 676", "structure_Å": "Rh -0.089 0.036 0.069; F -0.685 1.340 -1.115; F 0.918 1.321 0.958; F 1.291 -0.518 -1.003; F 0.281 -1.178 1.428; F -1.322 -1.159 -0.645"}}}, "doubts": ["Some of these results are doubtful; see the notes after them."], "notes_on_the_results": {"doubts": ["One k-point may be too few for the crystal's vibrations (its gap is 0.1 eV, and their cell has forces of up to 0.03 eV/Å), so the entropy and its lowest modes are less sure.", "Free RhF5 (the monomer) has an imaginary mode, of 124i cm⁻¹, so the entropy is less sure.", "Free RhF5 (the monomer) has partly filled levels in rev-vdW-DF2, so its electronic state is unsure."]}, "run_times": ["r²SCAN single point on a molecule, to choose its spin, in VASP, 11 runs (6 to 24 atoms): 115 to 989 s each on 16 vCPUs (AMD EPYC, Intel Xeon).", "rev-vdW-DF2 relaxation of a crystal and its cell in VASP (48 atoms): 3,659 s on 16 vCPUs (AMD EPYC).", "rev-vdW-DF2 force constants of a crystal by finite differences in VASP, 4 runs (96 atoms): 4,480 to 13,223 s each on 16 vCPUs (AMD EPYC, Intel Xeon).", "phonons and free energies from the force constants, in Phonopy, 2 runs (48 atoms): 2 to 3 s each on 4 vCPUs (AMD EPYC).", "single points on a crystal, up to r²SCAN+rVV10, in VASP (48 atoms): 1,319 s on 16 vCPUs (AMD EPYC).", "single points on a crystal, up to PBE0, in VASP (48 atoms): 22,080 s on 32 vCPUs (Intel Xeon).", "rev-vdW-DF2 single point on a molecule in its crystal's shape, in VASP (24 atoms): 1,012 s on 16 vCPUs (AMD EPYC).", "a search of a molecule's shapes, with the learned potential OrbMol-v2, 2 runs (6 to 24 atoms): 13 to 18 s each on 8 vCPUs (Intel Xeon).", "rev-vdW-DF2 relaxation of a molecule in VASP, 5 runs (6 to 24 atoms): 754 to 3,939 s each on 16 vCPUs (AMD EPYC).", "rev-vdW-DF2 force constants of a molecule by finite differences in VASP, 3 runs (6 to 24 atoms): 2,051 to 3,857 s each on 16 vCPUs (AMD EPYC).", "single points on a molecule, up to r²SCAN+rVV10, in VASP, 2 runs (6 to 24 atoms): 2,624 to 3,232 s each on 16 vCPUs (AMD EPYC).", "single points on a molecule, up to PBE0, in VASP, 2 runs (6 to 24 atoms): 1,124 to 2,085 s each on 16 vCPUs (AMD EPYC, Intel Xeon)."]}